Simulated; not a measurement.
{"formula": "Zn3GaAlSe6", "space_group": "R3", "property": "electric field gradients and quadrupole couplings", "method": {"name": "r²SCAN", "program": "dft", "known_error": "In our tests on 74 crystals, 83 quadrupole couplings of various elements lay typically 10% from the measured ones, and within 25% four times in five, though small ones can be far off."}, "notes": ["The gradients are for atoms at rest. Vzz is the tensor's principal value of largest size. A coupling is the size of eQVzz/h, for the isotope's tabulated quadrupole moment Q (Stone, IAEA, INDC(NDS)-0833, 2021). A site's number counts its element's sites in the structure's order.", "The remaining notes are on the crystal's structure and ground state.", "The gap in r²SCAN is typically 20 to 30% too narrow, by our tests."], "structure": {"cell": {"a": 6.867, "c": 19.354}, "sites": [["Zn", "9b", 0.0057, 0.3154, 0], ["Ga", "3a", 0, 0, 0.1647], ["Al", "3a", 0, 0, 0.5006], ["Se", "3a", 0, 0, 0.2907], ["Se", "3a", 0, 0, 0.6261], ["Se", "3a", 0, 0, 0.9478], ["Se", "9b", 0.0005, 0.3363, 0.127]], "relaxed_in": "r²SCAN", "starting_structure": "a calculated one, made by putting other elements into a structure from the Materials Project or the Crystallography Open Database and relaxing it with the learned potential PET-OMat"}, "values": {"sites": {"Zn": {"Vzz_1e21_V_per_m2": -3.94, "asymmetry": 0.43, "isotope": "67Zn", "quadrupole_coupling_size_MHz": 11.6, "highest_NQR_line_MHz": 3.37}, "Ga": {"Vzz_1e21_V_per_m2": 1.44, "asymmetry": 0.0, "isotope": "69Ga", "quadrupole_coupling_size_MHz": 5.94, "highest_NQR_line_MHz": 2.97}, "Al": {"Vzz_1e21_V_per_m2": 0.159, "asymmetry": 0.0, "Vzz_axis": "along c (towards a neighbouring Se)", "isotope": "27Al", "quadrupole_coupling_size_MHz": 0.565, "highest_NQR_line_MHz": 0.17}, "Se1": {"Vzz_1e21_V_per_m2": 12.5, "asymmetry": 0.0}, "Se2": {"Vzz_1e21_V_per_m2": 7.03, "asymmetry": 0.0}, "Se3": {"Vzz_1e21_V_per_m2": -10.9, "asymmetry": 0.0}, "Se4": {"Vzz_1e21_V_per_m2": -19.1, "asymmetry": 0.64}}}, "ground_state": {"method": "r²SCAN", "program": "dft", "energy_above_hull_meV_per_atom": 22, "magnetic_order": "none"}, "notes_on_the_results": {"notes": ["By Löwdin's projections, Al's p orbital along the axis of Vzz holds 0.56 electrons, and the two across it 0.54 each on average. These counts move charge from anions to cations, so they compare only between sites with like neighbours, and to about 0.03 electron. In our tests an imbalance of under 0.2 electron followed the gradient poorly."]}, "run_times": {"this_property": ["r²SCAN single point with electric field gradients (11 atoms, 196 k-points): 28 s on 4 vCPUs (AMD EPYC).", "r²SCAN single point (11 atoms, 196 k-points): 38 s on 4 vCPUs (AMD EPYC).", "Together these used 4.4 vCPU-minutes."]}}